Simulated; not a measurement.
{"formula": "Ca2FeIr3Ge4", "space_group": "P-4m2", "property": "orbital make-up of the electronic states", "method": {"name": "r²SCAN, with Löwdin's projections of the states", "program": "our DFT code", "known_error": "In our tests on 61 crystals, our DFT code and VASP agreed within 0.05 eV on a centre and 1 point on a share nine times in ten, but another choice of orbitals often changes a share by 10 to 60% of itself, and typically moves a centre by 0.1 eV, or by 0.3 for an early metal's d and 0.7 for a metal's p."}, "notes": ["Our DFT code projects the states on free atoms' orbitals, made orthogonal by Löwdin's method, and our own script averages over energy, so counts and shares are approximate.", "A shell's centre is the mean energy of the middle 80% of its filled states, over all its element's atoms, and its marks are the means around their 10% and 90% points. Its count includes its share of the bonds, so a formally empty shell has one too.", "Energies are from the Fermi level, and states are counted down to −12 eV, or −17 for Ge 4s and Ge 4p. A shell may have gaps between its marks, so its centre is a mean and needn't be a level. Weight in a distant band can pull a mark far out, and the centre too.", "Densities of states are of both spins, and are converged to about 5%, except beside narrow peaks and in dips. Those at the Fermi level are averaged over about 0.1 eV, so beside a steep edge they take in its tail.", "The rest of the states lies in shells that aren't named, such as most elements' outer s, or in no orbital, as between the atoms. Most metals' empty p shells aren't projected on, so their neighbours' counts and shares take in part of that weight.", "The empty d shell of Ca is projected on for the shares, and not for the counts.", "The d shell of Ca is wide enough to take in part of the neighbours' states, so its weight at the Fermi level can be too high.", "These states are calculated without spin–orbit coupling, which would split Ir 5d.", "The remaining notes are on the crystal's structure and ground state.", "r²SCAN puts the magnetic metals Cr, Fe and Co too low in energy beside many of their compounds, so one that has been made can seem unstable, most of all where that element is among its competing phases.", "r²SCAN can give a metal moments that are too large, or that the real one lacks, and can choose the wrong order."], "caution": "The crystal's structure or ground state is in some doubt; see the notes after the results.", "structure": {"cell": {"a": 4.121, "c": 10.513}, "sites": [["Ca", "2g", 0, 0.5, 0.2487], ["Fe", "1a", 0, 0, 0], ["Ir", "1b", 0.5, 0.5, 0], ["Ir", "2g", 0, 0.5, 0.6296], ["Ge", "1c", 0.5, 0.5, 0.5], ["Ge", "1d", 0, 0, 0.5], ["Ge", "2g", 0, 0.5, 0.8668]], "relaxed_in": "r²SCAN", "starting_structure": "a calculated one from the Alexandria database"}, "values": {"filled_shells": {"Fe 3d": {"electrons_per_atom": 6.7, "centre_eV": -2.75, "lower_mark_eV": -4.6, "upper_mark_eV": -0.6}, "Ir 5d": {"electrons_per_atom": 8.2, "centre_eV": -3.08, "lower_mark_eV": -5.4, "upper_mark_eV": -1.2}, "Ge 4s": {"electrons_per_atom": 1.5, "centre_eV": -9.41, "lower_mark_eV": -11.3, "upper_mark_eV": -4.0}, "Ge 4p": {"electrons_per_atom": 3.0, "centre_eV": -3.88, "lower_mark_eV": -6.7, "upper_mark_eV": -0.8}}, "states_at_the_fermi_level_per_eV_per_atom": 0.51, "mean_states_per_eV_per_atom_in_ranges_from_the_fermi_level": {"−1.5 to 0 eV": 0.53, "−0.3 to 0 eV": 0.52, "0 to 0.3 eV": 0.54, "0 to 1.5 eV": 0.54}, "shares_at_the_fermi_level_percent": {"Ir 5d": 31, "Ge 4p": 27, "Fe 3d": 19, "Ca 3d": 11, "Ge 4s": 3, "the rest": 8}, "states_at_the_fermi_level_per_eV_per_atom_of_its_element": {"Ca 3d": 0.29, "Fe 3d": 0.94, "Ir 5d": 0.53, "Ge 4s": 0.042, "Ge 4p": 0.35}}, "ground_state": {"method": "r²SCAN", "program": "our DFT code", "energy_above_hull_meV_per_atom": 87, "magnetic_order": "antiferromagnetic"}, "notes_on_the_results": {"notes": ["Within 1.5 eV of the Fermi level the density of states, per eV and atom and averaged over about 0.1 eV, is highest (0.64) at +0.50 eV. Within 1.5 eV of the Fermi level it is lowest (0.42) at +0.75 eV.", "The remaining notes are on the crystal's structure and ground state.", "In its magnetic order, a distortion strains the crystal by up to 0.7% and shifts atoms by up to 0.01 Å, which is averaged out in the structure that is given."]}, "run_times": {"this_property": ["Our DFT code, r²SCAN single point with density of states, 2 runs (20 atoms, 180 k-points, 896-point k-mesh for the density of states, spin-polarised): 3.0 to 3.4 min each on 16 vCPUs (AMD EPYC).", "Of these, the runs added for the analysis of the shells (methods run: r²SCAN) used 54 vCPU-minutes.", "Of these, the runs added for the analysis of the Fermi level (methods run: r²SCAN) used 49 vCPU-minutes.", "A calculation may also rest on runs that weren't added for it."]}}